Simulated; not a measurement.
{"formula": "Fe4N", "space_group": "Pm-3m", "property": "electric field gradients and quadrupole couplings", "method": {"name": "r²SCAN", "program": "dft", "known_error": "In our tests on 74 crystals, none a known magnet or with a U, 83 quadrupole couplings lay typically 10% from the measured ones, but small ones can be far off, and in four salts with nearly degenerate d orbitals Fe's Mössbauer splittings were mostly 1.6 to 3 times too large."}, "notes": ["The gradients are for atoms at rest. Vzz is the tensor's principal value of largest size. A site's number counts its element's sites in the structure's order.", "The gradients are those of the magnetic state, whose order, uneven filling of the orbitals or slight distortion can give a site a gradient or an asymmetry that the structure's symmetry forbids. Where it makes a site's atoms differ, the largest is given.", "The remaining notes are on the crystal's structure and ground state.", "r²SCAN can give a metal moments that are too large, or that the real one lacks, and can choose the wrong order."], "values": {"sites": {"Fe1": {"Vzz_1e21_V_per_m2": 0.0}, "Fe2": {"Vzz_1e21_V_per_m2": -4.88, "asymmetry": 0.0, "Vzz_axis": "along ⟨100⟩ (towards a neighbouring N)"}, "N": {"Vzz_1e21_V_per_m2": 0.0}}}, "structure": {"cell": {"a": 3.791}, "sites": [["Fe", "1a", 0, 0, 0], ["Fe", "3c", 0, 0.5, 0.5], ["N", "1b", 0.5, 0.5, 0.5]], "relaxed_in": "r²SCAN", "starting_structure": "a calculated one from the Materials Project"}, "ground_state": {"method": "r²SCAN", "program": "dft", "energy_above_hull_meV_per_atom": 20, "magnetic_order": "ferromagnetic"}, "notes_on_the_results": {"notes": ["By Löwdin's projections, Fe2's d orbitals hold 6.69 electrons, and dxy + dx²−y² − (dxz + dyz)/2 − dz² is +0.21, with z along the axis of Vzz. These counts move charge from anions to cations, so they compare only between sites with like neighbours, and to about 0.03 electron. A positive imbalance makes Vzz more positive, but uneven p orbitals, which aren't counted, often outweigh it."]}, "run_times": {"this_property": ["r²SCAN single point with electric field gradients, 2 runs (5 atoms, spin-polarised): 36 s (3,456 k-points) and 58 s (6,750 k-points) on 4 vCPUs (Intel Xeon).", "r²SCAN single point (5 atoms, 1,458 k-points, spin-polarised): 19 s on 4 vCPUs (Intel Xeon).", "Together these used 7.5 vCPU-minutes."]}}